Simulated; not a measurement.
{"formula": "Rb3MgCd2Br9", "space_group": "P-3m1", "property": "refractive index and optical absorption", "method": {"name": "r²SCAN+rVV10 by independent particles, moved to HSE06's gap, without excitons, local fields, phonons or spin–orbit coupling", "program": "dft", "known_error": "In our tests on 54 crystals with direct gaps over 1.2 eV, it missed the refractive index measured below the gap by 3% on average, while Abbe numbers were about a quarter too high, and absorption near the edge was often only half the measured."}, "notes": ["The onsets share the error of HSE06's gap. In our tests on 31 oxides and halides of Zn, Cd, Ga, In, Ge, Sn or Sb, HSE06's gap was nearly always narrower than the measured one, by 0.55 eV on average.", "The remaining notes are on the crystal's structure and ground state.", "The gap of a halide in r²SCAN+rVV10 is typically 25 to 35% too narrow, by our tests."], "caution": "Some of these results are doubtful; see the notes after them.", "structure": {"cell": {"a": 7.644, "c": 9.365}, "sites": [["Rb", "1a", 0, 0, 0], ["Rb", "2d", "1/3", "2/3", 0.3314], ["Mg", "1b", 0, 0, 0.5], ["Cd", "2d", "1/3", "2/3", 0.8281], ["Br", "3e", 0.5, 0, 0], ["Br", "6i", 0.1635, 0.8365, 0.6627]], "relaxed_in": "r²SCAN+rVV10", "starting_structure": "a calculated one from the Alexandria database"}, "values": {"refractive_index_at_long_wavelengths": 1.85, "electronic_permittivity": 3.42, "refractive_index_at_589_nm": 1.91, "birefringence_at_long_wavelengths": 0.001, "birefringence_at_589_nm": 0.003, "abbe_number": null, "onset_of_direct_absorption_at_1_per_μm_eV": 3.06, "onset_above_band_gap_eV": 0.46, "onset_of_direct_absorption_at_10_per_μm_eV": 5.39, "direct_absorption_at_589_nm_per_μm": 0, "efficiency_of_an_ideal_solar_cell_0.5_μm_thick_by_direct_absorption_percent": 3.5}, "ground_state": {"method": "r²SCAN+rVV10", "program": "dft", "energy_above_hull_meV_per_atom": 43, "magnetic_order": "none"}, "notes_on_the_results": {"notes": ["Every transition is moved up by 0.53 eV, which makes the least direct gap 2.73 eV, as in HSE06. The band gap in HSE06 is 2.60 eV, and without phonons nothing is absorbed between the two.", "The transition across r²SCAN+rVV10's least direct gap, at Γ, is weak: its Kane energy 2|p|²/m is 0.09 eV, as a mean over polarisations (0.14 across c and 0.00 along c). That is summed over the 2 transitions within about 0.03 eV of the lowest. The first transition at that point whose mean Kane energy is 1 eV or more lies 0.32 eV higher.", "Direct absorption that is under 1 per μm, but can still matter in a thick piece, begins at the least direct gap of 2.73 eV.", "The polarisations' onsets lie close together: their spread, from where one reaches 1 per μm to where all do, is 0.01 eV.", "Up to 10 eV, the mean ε₂, smoothed by 0.1 eV, has peaks of 3.9 at 7.0 eV and 5.4 at 8.6 eV.", "The mean index rises by 0.0505 from 656 to 486 nm, for an Abbe number of 18.0, which doesn't count, since the crystal absorbs at or near those wavelengths.", "Sunlight (AM1.5G) offers 5.0 mA/cm² above the band gap of 2.60 eV, of which a film 500 nm thick on a mirror, with no reflection at its front, absorbs 1.7 by direct transitions. With only the radiative loss of a perfect absorber with that gap, a film's efficiency would be 3.5%.", "Spin–orbit coupling, which is left out, narrows the least direct gap by 0.16 eV, and may move the onsets by as much."]}, "run_times": {"this_property": ["HSE06 single point with band energies (15 atoms, 18 k-points, bands at 2 k-points): 28 s on 16 vCPUs (Intel Xeon).", "r²SCAN+rVV10 single point with independent-particle optics (15 atoms, 36 k-points, 153 bands, k·p interpolation between the k-points): 2.1 min on 4 vCPUs (Intel Xeon).", "r²SCAN+rVV10 single point with independent-particle optics (15 atoms, 36 k-points, 1 k-point for the optics, 30 empty bands): 49 s on 4 vCPUs (Intel Xeon).", "Together these used 19 vCPU-minutes."]}}